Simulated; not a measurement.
{"title": "Selective deposition: binding and first reactions of butanal on amorphous WO₃ with 4.1 OH per nm² (a model of tungsten's native oxide)", "notation": "A star marks what is bound to the surface. ·H marks a molecule or ligand that has taken up a hydrogen.", "series": [{"series": "Selective deposition: butanal on each surface", "what_changes": "the surface"}, {"series": "Selective deposition: each inhibitor on amorphous WO₃ with 4.1 OH per nm² (a model of tungsten's native oxide)", "what_changes": "the inhibitor"}], "method": {"slab": "The slab is a free film of fixed area, which a learned potential quenched from the melt, gave three split water molecules on top, and annealed. r²SCAN+rVV10 then relaxed it, and found no lower form in three anneals of 2 ps from 700 K. Its lower part is held, and its back is bare. For this record DFT relaxed all but the 41 held atoms of the slab's 105 (W₂₄H₆O₇₅), in a periodic cell of 13.00 by 13.00 Å at 120° (1.46 nm²) that is 32.5 Å high.", "dft": "Plane-wave PAW DFT, with a cutoff of 540 eV (around which the plane waves fade out), the Γ point alone, Gaussian smearing of 0.01 eV and a dipole correction. Each gas is one molecule in a box, at the same cutoff. Structures were converged on r²SCAN+rVV10's own forces, to 0.03 eV/Å unless a doubt says otherwise, by our optimiser, in which a learned potential only chooses the next point. Each energy is then a single point with a search for lower electronic states, magnetic ones included. The values in HSE06-D3(BJ), optB88-vdW, rev-vdW-DF2 and ωB97M-V are such single points on r²SCAN+rVV10's structures, and not those methods' own minima or saddles. ωB97M-V was run only where r²SCAN+rVV10 gives the slab a gap of over 1.2 eV in all the states concerned.", "search_for_poses": "Poses of the whole molecule were proposed by the learned potential PET-MAD-S 1.6.0 and another learned potential, from 240 starts and by brief heating. DFT relaxed 6 of the lowest. The bound state is the lowest that stayed whole, of those and of the reactions' own starts, and a lower one may exist.", "search_for_reactions": "The sorts of reaction were chosen by rule, from the molecule's groups and the face's sites. Each was searched with the potential PET-MAD (PET-MAD-S 1.6, learned from r²SCAN without spin), with D3(BJ) added, from many docked starts at a few sites of each kind and from the lowest poses, by climbing from half-made bonds and by driving them. A second search with a learned potential proposed further paths. DFT followed the likeliest paths of the likeliest sorts, going by their tops and by how firmly their products are held. A product is its own path's, where one was joined, and a lower one may lie at another site. A saddle has a negative curvature in DFT, and was followed down on both sides unless its outcome says otherwise. No barrier was searched for between the gas, the bound state and a path's own start. A lower path, or another reaction altogether, may exist.", "warnings": "The optimiser's points go through the program's interface for dynamics, which can warn of a trajectory's energy whenever the search jumps to an unrelated structure. A real change of electronic state at a given structure shows against its single point, and is then listed as a doubt.", "states": "All of these are r²SCAN+rVV10's, unless a key names another method. An atom's number is its place in the cell, and a bonded neighbour is any atom within about 1.3 times the sum of the covalent radii, which at a saddle can be a mere contact. Energies count from the surface before the step, with any arriving gas far away. An imaginary wavenumber is from DFT's curvature along a direction that the optimiser's model gave, so its size is a lower limit. Atoms' moments are Hirshfeld's. A slab's gap and edges are those of the whole thin slab at its k-points, surface states and underside included, so they aren't the material's own. Where a molecule has no bound empty level, its LUMO is a state of its box. The dipole is the whole cell's, and is positive where its positive end is on top. Lists of vibrations hold the other atoms still, and so can give a smaller imaginary one. Positions are those of the molecule and the atoms that hold it, with the vacuum along +z."}, "known_errors": ["This method's transition states missed our check against measurements: r²SCAN+rVV10 put 18 of 19, mostly of small molecules on silicon and metals, lower against the gas than experiments do, and was off by 0.38 eV on average (76% of their mean size, or 3.7 decades in a rate at 250 °C), and rev-vdW-DF2 by 0.30 eV (59%). A second check judged r²SCAN+rVV10's mean errors by pass marks that we fixed beforehand. Its measurements are mostly of small molecules, and its desorptions mostly of weakly bound ones, near 200 K. The 55 free-energy barriers to desorption from metals were 22% off, mostly too high, which passes, but is no better than guessing one value for all (rev-vdW-DF2 was 30% off, mostly too low, and misses). Without Au and Ag r²SCAN+rVV10's error is 32%, which would miss. The 31 on bare oxides and graphite were 18% off, which passes (rev-vdW-DF2 was 29% off, and misses). The 20 prefactors of desorption were 1.5 decades off, mostly too high, which only just passes, but is no better than guessing one value for all. The 16 free-energy barriers to a first reaction on metals were 26% off, mostly too low, which misses (rev-vdW-DF2 was 26% off, mostly too low, and misses). The 14 free-energy barriers to a layer's decomposition on metals were 51% off, mostly too high, which misses, and is no better than guessing one value for all (rev-vdW-DF2 was 50% off, and misses). The worst was four times too high, in a perfect layer that left its fragments no free site, and 3 more layers gave no value. The 10 chances that a precursor reacts at a collision were 4.2 decades off, too high in 8, which misses, and is no better than guessing one value for all (rev-vdW-DF2 was 4.0 decades off, too high in 8, and misses). About half of those references are our estimates from the dose that saturates a face, whereas the calculation is for its best site. The 12 chances that H₂ or CH₄ reacts at a collision with a metal were 1.6 decades off, too high in 12, which passes (rev-vdW-DF2 was 1.0 decades off, too high in 10, and passes). The 43 full layers' densities were 27% off, which misses. On metals the outcome was right for 42 of 43 molecules that react on heating, and 18 of 27 that leave whole, which misses. Another 5 of its slowest cases hadn't ended. No rate was checked for a precursor of Mo, Ru or Hf, on a native oxide, or for any precursor on a layer.", "In r²SCAN+rVV10, 39 bound states moved by 0.02 eV on average (1% of the binding), and by 0.2 eV at most. The tops of 34 fastest reactions moved by 0.11 eV (11% of the barrier): four were lower by 0.1 to 0.5 eV, and three were higher, the worst by 0.8 and 1.2 eV. Once a slower reaction's top fell by 0.5 eV, which made it the fastest. Both searches share their potentials and their rules for sites, so they can miss the same path.", "Outside the rates, energies are electronic ones, extrapolated to no smearing, with no zero-point, thermal or entropy terms and no spin–orbit coupling. They hold for this slab and coverage, and the slab's size wasn't varied for this case.", "The face is one ideal slab, without steps, defects or impurities other than any that its description names, and it carries one such molecule in each cell.", "These are calculated steps on ideal slabs, and no forecast of whether or where a film grows, even where the methods agree. A rule that we built on such steps called 22 of 50 published cases of selective deposition rightly (44%), where always saying “no selectivity” gets 25."], "doubts": ["This is one patch of 1.5 nm² of one glass, whose sites differ from each other and from other patches'. All of its W is W(VI), where a real native oxide has lower oxides and the metal beneath it, which can take or give electrons.", "Some of these results are doubtful; see the notes after them."], "binding": {"value": {"quantity": "adsorption energy, which is negative where it binds. With its sign turned it's the barrier to desorption, if none lies in the way of adsorption", "eV": {"r²SCAN+rVV10": -1.08, "HSE06-D3(BJ)": -0.99, "optB88-vdW": -1.18, "rev-vdW-DF2": -0.99, "ωB97M-V": -1.06}, "agreement": "The slab's 5 methods with dispersion agree on the sign, and span 0.19 eV, or 18% of r²SCAN+rVV10's value."}, "relaxed_poses_above_the_lowest_in_r²SCAN+rVV10_eV": "0.00, 0.09, 0.09, 0.13, 0.14, 0.42. These are the relaxations' own energies, before any search for a lower magnetic state.", "held_by": "2 hydrogen bonds between its O and the face's H", "shortest_distances_Å": {"its O to the face's H": 1.73}, "states": {"the surface alone": {"bonded_neighbours_Å": {"H102": "O56 0.98", "H104": "O103 0.98"}, "bader_charges_e": {"H102": 0.65, "H104": 0.65}, "gap_eV": {"r²SCAN+rVV10": 2.83, "HSE06-D3(BJ)": 3.83}, "band_edges_from_the_vacuum_eV": {"r²SCAN+rVV10": {"highest_filled": -8.19, "lowest_empty": -5.36}, "HSE06-D3(BJ)": {"highest_filled": -8.97, "lowest_empty": -5.14}}, "dipole_e_Å": 0.36}, "the free molecule": {"bonded_neighbours_Å": {"O110": "C109 1.20"}, "bader_charges_e": {"O110": -1.17}, "homo_lumo_gap_eV": {"r²SCAN+rVV10": 4.53, "HSE06-D3(BJ)": 5.95}}, "the bound molecule": {"bonded_neighbours_Å": {"H102": "O56 0.99", "H104": "O103 0.99", "O110": "C109 1.23"}, "bader_charges_e": {"H102": 0.66, "H104": 0.65, "O110": -1.21, "sum over the atoms from the gas": 0.08}, "gap_eV": {"r²SCAN+rVV10": 2.81, "HSE06-D3(BJ)": 3.86}, "dipole_e_Å": 0.84}}, "vibrations": {"method": "r²SCAN+rVV10, harmonic, with imaginary wavenumbers written as negative", "moving_atoms": "C4H10O", "zero_point_energy_less_the_reactants_eV": 0.06, "wavenumbers_per_cm": [3263, 3173, 3118, 3098, 3059, 3026, 3018, 3009, 2970, 2950, 1707, 1500, 1492, 1482, 1432, 1407, 1401, 1383, 1325, 1314, 1253, 1144, 1139, 1056, 1056, 986, 951, 883, 876, 870, 795, 736, 686, 641, 360, 253, 241, 210, 153, 122, 109, 87, 73, 60, 50]}, "positions_Å": "O56 -2.63 3.77 16.51; H102 -1.99 4.37 16.98; O103 1.34 4.53 15.99; H104 0.67 5.04 16.51; C106 -4.57 6.96 18.95; C107 -3.36 6.37 18.23; C108 -2.12 7.23 18.38; C109 -0.87 6.69 17.81; O110 -0.75 5.56 17.35; H111 -5.45 6.35 18.78; H112 -4.78 7.97 18.59; H113 -4.39 7.02 20.03; H114 -3.16 5.37 18.62; H115 -3.59 6.24 17.17; H116 -1.89 7.46 19.43; H117 -2.26 8.23 17.93; H118 0.01 7.35 17.81"}, "notes_on_the_binding": ["HSE06-D3(BJ)'s values are less sure, since the program warned of the surface alone and the bound molecule (dispersion reference change)."], "reactions": [{"sort": "addition of the face's O–H across its C=O bond", "equation": "O–H* + butanal → O–(butanal·H)*", "reacting_bonds": {"where_the_path's_search_began": "at an O atom bonded to one W, with the proton of a neighbour, an OH bonded to one W", "bonds_to_form": ["H102–O110", "C109–O55"], "bonds_to_break": ["O56–H102"]}, "outcome": "One saddle was found on the path.", "values": [{"quantity": "barrier, from the bound molecule to the highest saddle", "eV": {"r²SCAN+rVV10": 0.53, "HSE06-D3(BJ)": 0.46, "optB88-vdW": 0.6, "rev-vdW-DF2": 0.52, "ωB97M-V": 0.7}, "agreement": "The slab's 5 methods with dispersion span 0.24 eV, or 45% of r²SCAN+rVV10's value."}, {"quantity": "energy of the highest saddle, from the reactants apart", "eV": {"r²SCAN+rVV10": -0.55, "HSE06-D3(BJ)": -0.53, "optB88-vdW": -0.58, "rev-vdW-DF2": -0.48, "ωB97M-V": -0.36}, "agreement": "The slab's 5 methods with dispersion agree on the sign, and span 0.22 eV, or 40% of r²SCAN+rVV10's value."}, {"quantity": "reaction energy with all the products on the surface, from the reactants apart", "eV": {"r²SCAN+rVV10": -0.79, "HSE06-D3(BJ)": -0.87, "optB88-vdW": -0.77, "rev-vdW-DF2": -0.69, "ωB97M-V": -0.69}, "agreement": "The slab's 5 methods with dispersion agree on the sign, and span 0.18 eV, or 23% of r²SCAN+rVV10's value."}], "notes": ["HSE06-D3(BJ)'s values are less sure, since the program warned of the surface before the step, the path's start, the saddle and the path's end (dispersion reference change)."], "states": [{"state": "the path's start", "is": "a minimum", "energy_eV": -0.79, "lengths_Å": {"H102–O110": 1.61, "C109–O55": 2.6, "O56–H102": 1.0}, "bonded_neighbours_Å": {"O55": "W17 1.71", "O56": "H102 1.00, W73 1.84", "H102": "O56 1.00", "C109": "H118 1.10, O110 1.22, C108 1.48", "O110": "C109 1.22"}, "bader_charges_e": {"O55": -0.88, "O56": -1.13, "H102": 0.67, "C109": 1.03, "O110": -1.21, "sum over the atoms from the gas": 0.07}, "gap_eV": {"r²SCAN+rVV10": 2.85, "HSE06-D3(BJ)": 3.85}, "dipole_e_Å": 1.1}, {"state": "the saddle", "is": "a saddle", "energy_eV": -0.55, "lengths_Å": {"H102–O110": 1.09, "C109–O55": 1.97, "O56–H102": 1.33}, "angles_deg": {"O56–H102–O110": 170}, "imaginary_wavenumber_per_cm": 176, "bonded_neighbours_Å": {"O55": "W17 1.74", "O56": "W73 1.76", "H102": "O110 1.09", "C109": "H118 1.09, O110 1.27, C108 1.48", "O110": "H102 1.09, C109 1.27"}, "bader_charges_e": {"O55": -0.92, "O56": -1.01, "H102": 0.66, "C109": 0.95, "O110": -1.23, "sum over the atoms from the gas": 0.06}, "gap_eV": {"r²SCAN+rVV10": 2.86, "HSE06-D3(BJ)": 3.86}, "dipole_e_Å": 1.23}, {"state": "the path's end", "is": "a minimum", "energy_eV": -0.79, "lengths_Å": {"H102–O110": 0.99, "C109–O55": 1.47, "O56–H102": 1.65}, "bonded_neighbours_Å": {"O55": "C109 1.47, W17 1.81", "O56": "W73 1.73", "H102": "O110 0.99", "C109": "H118 1.09, O110 1.37, O55 1.47, C108 1.51", "O110": "H102 0.99, C109 1.37"}, "bader_charges_e": {"O55": -1.04, "O56": -0.94, "H102": 0.64, "C109": 1.02, "O110": -1.21, "sum over the atoms from the gas": 0.03}, "gap_eV": {"r²SCAN+rVV10": 2.82, "HSE06-D3(BJ)": 3.82}, "dipole_e_Å": 0.88}], "vibrations_at_its_top": {"method": "r²SCAN+rVV10, harmonic, with imaginary wavenumbers written as negative", "moving_atoms": "C4H10O3", "zero_point_energy_less_the_reactants_eV": 0.05, "wavenumbers_per_cm": [3665, 3108, 3101, 3098, 3083, 3071, 3034, 3020, 2980, 1715, 1544, 1500, 1495, 1484, 1482, 1432, 1405, 1385, 1350, 1330, 1308, 1251, 1193, 1138, 1120, 1060, 1036, 976, 878, 860, 844, 753, 726, 708, 671, 457, 406, 380, 333, 299, 264, 255, 225, 205, 180, 122, 100, 65, 45, 40, -165]}, "positions_Å": {"the saddle": "W17 11.77 0.43 15.69; O55 11.46 0.73 17.38; O56 9.99 3.70 16.62; W73 10.11 3.75 14.86; H102 9.53 2.76 17.44; C106 9.04 -2.17 19.55; C107 9.14 -0.87 18.76; C108 9.98 0.18 19.48; C109 10.19 1.42 18.70; O110 9.24 1.86 17.99; H111 8.42 -2.89 19.01; H112 8.58 -2.00 20.53; H113 10.02 -2.61 19.70; H114 9.58 -1.07 17.79; H115 8.14 -0.47 18.58; H116 10.96 -0.22 19.76; H117 9.50 0.49 20.42; H118 10.96 2.12 19.01", "the path's end": "W17 11.75 0.39 15.66; O55 11.42 0.65 17.42; O56 9.94 3.70 16.62; W73 10.08 3.76 14.90; H102 9.48 2.38 17.50; C106 9.34 -2.51 19.58; C107 9.59 -1.34 18.64; C108 10.23 -0.16 19.35; C109 10.46 1.04 18.47; O110 9.31 1.48 17.88; H111 8.90 -3.35 19.05; H112 8.67 -2.23 20.39; H113 10.28 -2.86 20.03; H114 10.24 -1.67 17.82; H115 8.65 -1.03 18.18; H116 11.19 -0.45 19.79; H117 9.59 0.18 20.17; H118 10.98 1.85 18.99"}}, {"sort": "addition of its C=O across an anion and a cation of the face's", "equation": "butanal → butanal*, bound by its C and its O", "outcome": "The path that DFT followed, whose products are given, has its saddle 0.13 eV higher in r²SCAN+rVV10. Another proposed top converged to a lower conformer of that saddle, at the same site or an equivalent one. It wasn't followed down, and is given as an approximate top.", "doubts": ["Some of these results are doubtful; see the notes after them."], "values": [{"quantity": "barrier, from the bound molecule to the approximate top", "eV": {"r²SCAN+rVV10": 0.95, "HSE06-D3(BJ)": 0.99, "optB88-vdW": 1.04, "rev-vdW-DF2": 1.0, "ωB97M-V": 1.13}, "agreement": "The slab's 5 methods with dispersion span 0.18 eV, or 19% of r²SCAN+rVV10's value."}, {"quantity": "energy of the approximate top, from the reactants apart", "eV": {"r²SCAN+rVV10": -0.13, "HSE06-D3(BJ)": -0.01, "optB88-vdW": -0.14, "rev-vdW-DF2": 0.01, "ωB97M-V": 0.07}, "agreement": "The slab's 5 methods with dispersion disagree on the sign, and span 0.21 eV, or 162% of r²SCAN+rVV10's value."}, {"quantity": "reaction energy with all the products on the surface, from the reactants apart", "eV": {"r²SCAN+rVV10": -0.66, "HSE06-D3(BJ)": -0.61, "optB88-vdW": -0.66, "rev-vdW-DF2": -0.54, "ωB97M-V": -0.53}, "agreement": "The slab's 5 methods with dispersion agree on the sign, and span 0.13 eV, or 20% of r²SCAN+rVV10's value."}], "notes": ["HSE06-D3(BJ)'s values are less sure, since the program warned of the surface before the step, the path's start, the saddle, the path's end and the approximate top (dispersion reference change)."], "states": [{"state": "the approximate top", "lengths_Å": {"C109–O74": 1.87, "O110–W29": 2.14, "O74–W29": 1.78}, "bonded_neighbours_Å": {"W29": "O74 1.78, O63 1.78, O18 1.83, O26 1.84, O110 2.14, C109 2.59", "O74": "W29 1.78", "C109": "H118 1.10, O110 1.29, C108 1.49, W29 2.59", "O110": "C109 1.29, W29 2.14"}, "bader_charges_e": {"W29": 3.06, "O74": -0.91, "C109": 0.96, "O110": -1.24}, "gap_eV": {"r²SCAN+rVV10": 2.27, "HSE06-D3(BJ)": 3.33}, "dipole_e_Å": 0.89}, {"state": "the path's end", "is": "a minimum", "energy_eV": -0.66, "lengths_Å": {"C109–O74": 1.42, "O110–W29": 1.92, "O74–W29": 1.98}, "bonded_neighbours_Å": {"W29": "O63 1.77, O26 1.81, O18 1.84, O110 1.92, O74 1.98, C109 2.53", "O74": "C109 1.42, W29 1.98", "C109": "H118 1.10, O74 1.42, O110 1.43, C108 1.51, W29 2.53", "O110": "C109 1.43, W29 1.92"}, "bader_charges_e": {"W29": 3.06, "O74": -1.11, "C109": 1.0, "O110": -1.07, "sum over the atoms from the gas": 0.09}, "gap_eV": {"r²SCAN+rVV10": 2.5, "HSE06-D3(BJ)": 3.45}, "dipole_e_Å": 0.7, "other_bonds_since_the_reactants": "W29–C109 formed"}], "notes_on_the_results": {"doubts": ["Its saddle is DFT's version of a proposed path's top, and wasn't joined to the reactants and the product, so a higher one may lie on the way."]}}, {"sort": "loss of a proton from the carbon next to its C=O", "equation": "butanal → C₄H₇O* + H*, as an enolate", "reacting_bonds": {"where_the_path's_search_began": "with the molecule's H brought to an O atom bonded to one W, and its O to a W atom bonded to four O, across the bond between those", "bonds_to_form": ["H117–O74", "O110–W29"], "bonds_to_break": ["C108–H117"], "bonds_free_to_break_or_stay": ["O74–W29"]}, "outcome": "One saddle was found on the path.", "doubts": ["Some of these results are doubtful; see the notes after them."], "values": [{"quantity": "barrier, from the bound molecule to the highest saddle", "eV": {"r²SCAN+rVV10": 1.3, "HSE06-D3(BJ)": 1.33, "optB88-vdW": 1.35, "rev-vdW-DF2": 1.29, "ωB97M-V": 1.64}, "agreement": "The slab's 5 methods with dispersion span 0.35 eV, or 27% of r²SCAN+rVV10's value."}, {"quantity": "energy of the highest saddle, from the reactants apart", "eV": {"r²SCAN+rVV10": 0.22, "HSE06-D3(BJ)": 0.34, "optB88-vdW": 0.18, "rev-vdW-DF2": 0.3, "ωB97M-V": 0.58}, "agreement": "The slab's 5 methods with dispersion agree on the sign, and span 0.40 eV, or 182% of r²SCAN+rVV10's value."}, {"quantity": "reaction energy with all the products on the surface, from the reactants apart", "eV": {"r²SCAN+rVV10": -0.3, "HSE06-D3(BJ)": -0.22, "optB88-vdW": -0.36, "rev-vdW-DF2": -0.19, "ωB97M-V": -0.04}, "agreement": "The slab's 5 methods with dispersion agree on the sign, and span 0.32 eV, or 107% of r²SCAN+rVV10's value."}], "notes": ["HSE06-D3(BJ)'s values are less sure, since the program warned of the surface before the step, the path's start, the saddle and the path's end (dispersion reference change)."], "states": [{"state": "the saddle", "is": "a saddle", "energy_eV": 0.22, "lengths_Å": {"H117–O74": 1.27, "O110–W29": 2.1, "C108–H117": 1.38, "O74–W29": 1.78}, "angles_deg": {"C108–H117–O74": 153, "W29–O74–H117": 119, "O74–W29–O110": 81}, "imaginary_wavenumber_per_cm": 1125, "bonded_neighbours_Å": {"W29": "O74 1.78, O63 1.81, O18 1.82, O26 1.85, O110 2.10", "O74": "W29 1.78", "C108": "H116 1.09, H117 1.38, C109 1.39, C107 1.52", "O110": "C109 1.28, W29 2.10", "H117": "C108 1.38"}, "bader_charges_e": {"W29": 3.06, "O74": -0.98, "C108": -0.16, "O110": -1.22, "H117": 0.42, "sum over the atoms from the gas": 0.07}, "gap_eV": {"r²SCAN+rVV10": 1.98, "HSE06-D3(BJ)": 2.79}, "dipole_e_Å": 0.91}, {"state": "the path's end", "is": "a minimum", "energy_eV": -0.3, "lengths_Å": {"H117–O74": 0.97, "O110–W29": 1.92, "C108–H117": 2.4, "O74–W29": 1.89}, "bonded_neighbours_Å": {"W29": "O18 1.80, O63 1.82, O26 1.84, O74 1.89, O110 1.92", "O74": "H117 0.97, W29 1.89", "C108": "H116 1.09, C109 1.34, C107 1.49", "O110": "C109 1.34, W29 1.92", "H117": "O74 0.97"}, "bader_charges_e": {"W29": 3.09, "O74": -1.1, "C108": -0.02, "O110": -1.18, "H117": 0.58, "sum over the atoms from the gas": 0.13}, "gap_eV": {"r²SCAN+rVV10": 1.65, "HSE06-D3(BJ)": 2.35}, "dipole_e_Å": 0.88}], "notes_on_the_results": {"doubts": ["Another proposed path, which might be lower, came to nothing in DFT. The path has a hump, at which no saddle was found."]}}, {"sort": "scission of one of its C–H bonds", "equation": "butanal → C₄H₇O* + H*, by C–H scission", "outcome": "DFT joined no sound path from the reactants to the product. A proposed top converged to a saddle, which wasn't followed down.", "doubts": ["Some of these results are doubtful; see the notes after them."], "values": [{"quantity": "barrier, from the bound molecule to the highest saddle", "eV": {"r²SCAN+rVV10": 2.33, "HSE06-D3(BJ)": 2.38, "optB88-vdW": 2.32, "rev-vdW-DF2": 2.29}, "agreement": "The slab's 4 methods with dispersion span 0.09 eV, or 4% of r²SCAN+rVV10's value."}, {"quantity": "energy of the highest saddle, from the reactants apart", "eV": {"r²SCAN+rVV10": 1.25, "HSE06-D3(BJ)": 1.38, "optB88-vdW": 1.14, "rev-vdW-DF2": 1.3}, "agreement": "The slab's 4 methods with dispersion agree on the sign, and span 0.24 eV, or 19% of r²SCAN+rVV10's value."}, {"quantity": "reaction energy with all the products on the surface, from the reactants apart", "eV": {"r²SCAN+rVV10": -0.39, "HSE06-D3(BJ)": -0.57, "optB88-vdW": -0.19, "rev-vdW-DF2": -0.13}, "agreement": "The slab's 4 methods with dispersion agree on the sign, and span 0.44 eV, or 113% of r²SCAN+rVV10's value."}], "notes": ["HSE06-D3(BJ)'s values are less sure, since the program warned of the surface before the step, the surface after the step and the saddle (dispersion reference change)."], "states": [{"state": "the saddle", "lengths_Å": {"H118–O27": 1.01, "C109–O78": 2.29, "C109–H118": 1.91}, "imaginary_wavenumber_per_cm": 147, "bonded_neighbours_Å": {"O27": "H118 1.01, W41 1.96, W37 2.34", "O78": "W41 1.76", "C109": "O110 1.17, C108 1.48", "H118": "O27 1.01"}, "bader_charges_e": {"O27": -1.18, "O78": -0.93, "C109": 1.01, "H118": 0.55}, "moments_muB": {"cell": 0.0, "C109": 0.33, "W49": -0.23, "O110": 0.21}, "gap_eV": {"r²SCAN+rVV10": 0.25, "HSE06-D3(BJ)": 0.53}, "dipole_e_Å": 0.69}, {"state": "the surface after the step", "is": "a minimum", "energy_eV": -0.39, "lengths_Å": {"H118–O27": 0.98, "C109–O78": 1.34, "C109–H118": 3.11}, "bonded_neighbours_Å": {"O27": "H118 0.98, W41 1.96, W37 2.37", "O78": "C109 1.34, W41 2.02", "C109": "O110 1.22, O78 1.34, C108 1.50", "H118": "O27 0.98"}, "bader_charges_e": {"O27": -1.22, "O78": -1.22, "C109": 1.63, "H118": 0.63, "sum over the atoms from the gas": 1.22}, "moments_muB": {"cell": 2.0, "W41": 1.0, "W49": 0.29}, "gap_eV": {"r²SCAN+rVV10": 0.32, "HSE06-D3(BJ)": 0.78}, "band_edges_from_the_vacuum_eV": {"r²SCAN+rVV10": {"highest_filled": -5.43, "lowest_empty": -5.11}, "HSE06-D3(BJ)": {"highest_filled": -5.73, "lowest_empty": -4.96}}, "dipole_e_Å": 0.58}], "notes_on_the_results": {"doubts": ["Its saddle is DFT's version of a proposed path's top, and wasn't joined to the reactants and the product, so a higher one may lie on the way.", "The single point of the saddle, whose energy is the one used, lies 0.24 eV below the run that made its structure, so the two are probably in different electronic states."]}}], "rates": {"about": "Rates are by transition-state theory, from each named method's energies on r²SCAN+rVV10's structures, with a value for each temperature. The spread is the range of the methods' logarithms. rev-vdW-DF2 and optB88-vdW are close kin, so their agreement shows little. Gases are ideal, with their translation, rigid rotation, symmetry number and spin. Calculated vibrations are r²SCAN+rVV10's harmonic ones, of the whole molecule and of the surface's light atoms that it engages. A small imaginary one counts as real, and any under 50 cm⁻¹ is raised to that. Estimated vibrations come from a rule of ours, which turns a gas's rigid motions into soft vibrations and is fitted to calculated ones, so their prefactors are only typical ones. On 919 calculated states, most of them outside that fit, it misses the free energy's thermal part by 12% on average (about 13-fold in a rate at 280 °C), and by far more with bulky ligands, so it's shifted to match a like calculated state where there is one. Every site is taken to cover 0.2 nm², to match the calculated one, to ignore its neighbours and to trap each molecule that strikes it while it's empty. Desorption follows from that by detailed balance. “At once” marks a constant over kT/h, about 10¹³ s⁻¹, where this theory fails and no spread is given. A reaction's rate is how fast an unreacted site is converted for good, if that were its only reaction. A product can fall back until its by-product leaves, or until a further step uses it up, which is assumed to take a second. Only the time that a site spends unreacted is counted, so a rate can exceed that step's. The rate includes the wait for a molecule, so it can't exceed the collisions, and methods that all reach that limit may still differ on the barrier. Tunnelling, other conformers and a weakly bound molecule's free gliding are left out, so the spread isn't the whole error. These are single steps on an ideal face, and not rates of growth.", "celsius": [150, 250, 350, 450], "gas_pressure_Pa": 10, "log10_collisions_with_a_site_per_second": [4.5, 4.4, 4.4, 4.4], "the_whole_molecule": {"vibrations": "calculated", "entropy_of_adsorption_J_per_mol_K_at_250_C_and_1_bar": -174, "desorption": {"log10_prefactor_per_second_at_250_C": 17.3, "arrhenius_activation_energy_eV_at_250_C": {"r²SCAN+rVV10": 0.96, "rev-vdW-DF2": 0.87, "optB88-vdW": 1.05, "HSE06-D3(BJ)": 0.87, "ωB97M-V": 0.94}, "log10_rate_constant_per_second": {"r²SCAN+rVV10": [5.9, 8.1, 9.6, 10.6], "rev-vdW-DF2": [6.9, 8.9, 10.3, 11.2], "optB88-vdW": [4.7, 7.2, 8.8, 9.9], "HSE06-D3(BJ)": [6.9, 8.9, 10.3, 11.2], "ωB97M-V": [6.2, 8.3, 9.7, 10.8], "spread": [2.2, 1.7, 1.5, 1.3]}}, "log10_share_of_sites_taken_if_it_did_not_react": {"r²SCAN+rVV10": [-1.4, -3.7, -5.2, -6.2], "rev-vdW-DF2": [-2.4, -4.5, -5.9, -6.8], "optB88-vdW": [-0.4, -2.7, -4.4, -5.6], "HSE06-D3(BJ)": [-2.4, -4.5, -5.9, -6.8], "ωB97M-V": [-1.7, -3.9, -5.3, -6.4], "spread": [2.0, 1.8, 1.5, 1.2]}}, "reactions": [{"equation": "O–H* + butanal → O–(butanal·H)*", "note": "By r²SCAN+rVV10 at 150 °C its product mostly falls back, so its rate rests on the assumed further step, and would be higher if that is quicker.", "vibrations": "calculated", "over_its_transition_state_from_the_bound_molecule": {"log10_prefactor_per_second_at_250_C": 11.7, "arrhenius_activation_energy_eV_at_250_C": {"r²SCAN+rVV10": 0.5, "rev-vdW-DF2": 0.48, "optB88-vdW": 0.56, "HSE06-D3(BJ)": 0.43, "ωB97M-V": 0.67}, "log10_rate_constant_per_second": {"r²SCAN+rVV10": [5.8, 6.9, 7.7, 8.2], "rev-vdW-DF2": [6.0, 7.1, 7.8, 8.4], "optB88-vdW": [5.0, 6.3, 7.2, 7.8], "HSE06-D3(BJ)": [6.6, 7.6, 8.3, 8.7], "ωB97M-V": [3.8, 5.3, 6.3, 7.1], "spread": [2.8, 2.3, 2.0, 1.6]}}, "log10_reverse_rate_constant_per_second": {"r²SCAN+rVV10": [11.4, 11.8, 12.0, 12.2], "rev-vdW-DF2": [11.9, 12.2, 12.3, 12.5], "optB88-vdW": [12.1, 12.3, 12.5, 12.6], "HSE06-D3(BJ)": [10.4, 10.9, 11.3, 11.6], "ωB97M-V": [10.5, 11.0, 11.4, 11.7], "spread": [1.7, 1.4, 1.2, 1.0]}, "log10_rate_of_first_reaching_its_product_per_site_per_second": {"r²SCAN+rVV10": [4.1, 3.2, 2.5, 2.0], "rev-vdW-DF2": [3.5, 2.6, 2.0, 1.5], "optB88-vdW": [4.2, 3.5, 2.8, 2.2], "HSE06-D3(BJ)": [4.0, 3.1, 2.4, 1.9], "ωB97M-V": [2.1, 1.4, 1.0, 0.7], "spread": [2.1, 2.1, 1.8, 1.5]}, "log10_rate_per_site_per_second_if_it_were_the_only_reaction": {"r²SCAN+rVV10": [-7.1, -8.5, -9.5, -10.2], "rev-vdW-DF2": [-8.3, -9.5, -10.4, -11.0], "optB88-vdW": [-7.5, -8.7, -9.7, -10.4], "HSE06-D3(BJ)": [-6.2, -7.8, -8.9, -9.7], "ωB97M-V": [-8.3, -9.6, -10.4, -11.0], "spread": [2.1, 1.8, 1.5, 1.3]}}, {"equation": "butanal → butanal*, bound by its C and its O", "note": "An approximate top stands in for its transition state, so its rate is rough. By r²SCAN+rVV10 at 150 °C its product mostly falls back, so its rate rests on the assumed further step, and would be higher if that is quicker.", "vibrations": "calculated and estimated", "over_its_transition_state_from_the_bound_molecule": {"log10_prefactor_per_second_at_250_C": 11.4, "log10_rate_constant_per_second": {"r²SCAN+rVV10": [0.2, 2.3, 3.8, 4.8], "rev-vdW-DF2": [-0.4, 1.8, 3.4, 4.5], "optB88-vdW": [-0.9, 1.5, 3.1, 4.2], "HSE06-D3(BJ)": [-0.2, 2.0, 3.5, 4.6], "ωB97M-V": [-1.9, 0.6, 2.4, 3.6], "spread": [2.1, 1.7, 1.4, 1.2]}}, "log10_rate_per_site_per_second_if_it_were_the_only_reaction": {"r²SCAN+rVV10": [-8.6, -9.8, -10.6, -11.1], "rev-vdW-DF2": [-10.0, -10.9, -11.5, -12.0], "optB88-vdW": [-8.9, -9.8, -10.6, -11.2], "HSE06-D3(BJ)": [-9.2, -10.3, -11.0, -11.5], "ωB97M-V": [-10.2, -11.0, -11.6, -12.0], "spread": [1.6, 1.2, 1.0, 0.9]}}, {"equation": "butanal → C₄H₇O* + H*, as an enolate", "note": "By r²SCAN+rVV10 at 150 °C its product mostly falls back, so its rate rests on the assumed further step, and would be higher if that is quicker.", "vibrations": "calculated and estimated", "over_its_transition_state_from_the_bound_molecule": {"log10_prefactor_per_second_at_250_C": 11.7, "log10_rate_constant_per_second": {"r²SCAN+rVV10": [-3.3, -0.4, 1.5, 2.9], "rev-vdW-DF2": [-3.2, -0.4, 1.6, 3.0], "optB88-vdW": [-4.0, -1.0, 1.1, 2.5], "HSE06-D3(BJ)": [-3.7, -0.8, 1.2, 2.7], "ωB97M-V": [-7.3, -3.7, -1.2, 0.6], "spread": [4.1, 3.3, 2.8, 2.4]}}, "log10_rate_per_site_per_second_if_it_were_the_only_reaction": {"r²SCAN+rVV10": [-12.9, -13.3, -13.5, -13.6], "rev-vdW-DF2": [-14.2, -14.3, -14.4, -14.4], "optB88-vdW": [-12.4, -12.7, -13.0, -13.3], "HSE06-D3(BJ)": [-13.9, -14.1, -14.2, -14.2], "ωB97M-V": [-16.0, -15.8, -15.6, -15.5], "spread": [3.6, 3.1, 2.6, 2.2]}}, {"equation": "butanal → C₄H₇O* + H*, by C–H scission", "note": "By r²SCAN+rVV10 at 450 °C its product mostly falls back, so its rate rests on the assumed further step, and would be higher if that is quicker.", "vibrations": "calculated and estimated", "over_its_transition_state_from_the_bound_molecule": {"log10_prefactor_per_second_at_250_C": 11.7, "log10_rate_constant_per_second": {"r²SCAN+rVV10": [-16.2, -10.9, -7.3, -4.6], "rev-vdW-DF2": [-15.8, -10.5, -6.9, -4.4], "optB88-vdW": [-16.1, -10.8, -7.2, -4.6], "HSE06-D3(BJ)": [-16.8, -11.3, -7.6, -5.0], "spread": [1.0, 0.8, 0.7, 0.6]}}, "log10_rate_per_site_per_second_if_it_were_the_only_reaction": {"r²SCAN+rVV10": [-17.7, -14.6, -12.7, -12.6], "rev-vdW-DF2": [-18.2, -15.1, -14.4, -14.4], "optB88-vdW": [-16.6, -14.0, -13.9, -13.9], "HSE06-D3(BJ)": [-19.2, -15.8, -13.5, -11.9], "spread": [2.6, 1.8, 1.7, 2.5]}}]}, "notes_on_the_results": {"doubts": ["D3's coefficients for W switch near these structures, by a step of about 0.13 eV for each such atom, so HSE06-D3(BJ)'s values are less sure."]}, "run_times": ["placing of the adsorbate's starts, by geometry alone: 5 s on 4 vCPUs (Intel Xeon).", "relaxations with a learned potential, and not DFT, 2 runs (118 atoms): 1 to 52 s each on one shared H100.", "anneals by molecular dynamics, and relaxations with a learned potential, and not DFT, 6 runs (118 atoms): 22 to 83 s each on one shared H100.", "search for poses with the learned potential PET-MAD-S 1.6.0 and D3 (118 atoms): 1,077 s on 16 vCPUs (AMD EPYC).", "r²SCAN+rVV10 relaxation, with the learned potential PET-MAD choosing the steps, 18 runs (105 to 118 atoms): 43 to 842 s each on 16 vCPUs (AMD EPYC, Intel Xeon).", "r²SCAN+rVV10 single point, with a search for lower electronic states, 27 runs (105 to 118 atoms): 87 to 805 s each on 16 vCPUs (AMD EPYC, Intel Xeon).", "r²SCAN+rVV10 relaxation of a molecule in the DFT code, with the learned potential PET-MAD choosing the steps (13 atoms): 31 s on 8 vCPUs (AMD EPYC).", "r²SCAN+rVV10 single point of a molecule in the DFT code, with a search for lower electronic states (13 atoms): 35 s on 8 vCPUs (AMD EPYC).", "search for the step's paths with the learned potential PET-MAD and D3(BJ), 4 runs (118 atoms): 3,068 to 3,638 s each on 32 vCPUs (AMD EPYC).", "first guesses at the step's saddles with the learned potential PET-MAD and D3(BJ), 4 runs (118 atoms): 386 to 626 s each on 16 vCPUs (AMD EPYC).", "searches for saddles and their ends with a learned potential, and not DFT, 12 runs (118 atoms): 22 to 214 s each on one shared H100.", "turning groups about their bonds, with no energies, 4 runs: 2 s each on 4 vCPUs (AMD EPYC).", "checks of the proposed structures with the learned potential PET-MAD and D3(BJ), 4 runs (118 atoms): 190 to 350 s each on 8 vCPUs (AMD EPYC, Intel Xeon).", "r²SCAN+rVV10 search for saddles and their ends in the DFT code, with the learned potential PET-MAD choosing the steps, 5 runs (118 atoms): 1,327 to 16,141 s each on 32 vCPUs (AMD EPYC, Intel Xeon).", "rev-vdW-DF2 single point of a molecule in the DFT code, with a search for lower electronic states (13 atoms): 27 s on 8 vCPUs (AMD EPYC).", "optB88-vdW single point of a molecule in the DFT code, with a search for lower electronic states (13 atoms): 20 s on 8 vCPUs (AMD EPYC).", "HSE06-D3(BJ) single point of a molecule in the DFT code, with a search for lower electronic states (13 atoms): 37 s on 8 vCPUs (AMD EPYC).", "ωB97M-V single point of a molecule in the DFT code, with a search for lower electronic states (13 atoms): 95 s on 8 vCPUs (AMD EPYC).", "rev-vdW-DF2 single point, with a search for lower electronic states, 7 runs (105 to 118 atoms): 53 to 265 s each on 16 vCPUs (AMD EPYC, Intel Xeon).", "optB88-vdW single point, with a search for lower electronic states, 7 runs (105 to 118 atoms): 63 to 285 s each on 16 vCPUs (AMD EPYC, Intel Xeon).", "HSE06-D3(BJ) single point, with a search for lower electronic states (105 atoms): 19 s on one H200.", "ωB97M-V single point, with a search for lower electronic states (105 atoms): 59 s on one H200.", "rev-vdW-DF2 single points on 3 structures in the DFT code, with a search for lower electronic states, 3 runs (118 atoms): 131 to 406 s each on 16 vCPUs (AMD EPYC, Intel Xeon).", "optB88-vdW single points on 3 structures in the DFT code, with a search for lower electronic states, 3 runs (118 atoms): 116 to 239 s each on 16 vCPUs (AMD EPYC, Intel Xeon).", "HSE06-D3(BJ) single points on 3 structures in the DFT code, with a search for lower electronic states, 2 runs (118 atoms): 55 to 82 s each on one H100.", "ωB97M-V single points on 3 structures in the DFT code, with a search for lower electronic states, 2 runs (118 atoms): 178 to 191 s each on one H100.", "HSE06-D3(BJ) single points on 3 structures in the DFT code, with a search for lower electronic states (118 atoms): 4,873 s on 16 vCPUs (Intel Xeon).", "ωB97M-V single points on 3 structures in the DFT code, with a search for lower electronic states (118 atoms): 5,669 s on 16 vCPUs (AMD EPYC).", "search for the lowest product with the learned potential PET-MAD and D3(BJ), 2 runs (118 atoms): 771 to 981 s each on 16 vCPUs (AMD EPYC).", "r²SCAN+rVV10 search near a path's top in the DFT code, with the learned potential PET-MAD choosing the steps, 4 runs (118 atoms): 320 to 5,788 s each on 16 vCPUs (AMD EPYC, Intel Xeon).", "HSE06-D3(BJ) single point, with a search for lower electronic states, 6 runs (118 atoms): 499 to 1,137 s each on 16 vCPUs (AMD EPYC, Intel Xeon).", "ωB97M-V single point, with a search for lower electronic states, 4 runs (118 atoms): 2,355 to 5,213 s each on 16 vCPUs (AMD EPYC, Intel Xeon).", "r²SCAN+rVV10 force constants by finite differences in the DFT code, 15 runs (105 to 118 atoms): 348 to 1,937 s each on 16 vCPUs (AMD EPYC, Intel Xeon).", "r²SCAN+rVV10 force constants by finite differences in the DFT code (13 atoms): 413 s on 8 vCPUs (AMD EPYC)."]}